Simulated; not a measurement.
{"formula": "MnCuZnGa", "space_group": "Pmmm", "property": "altermagnetism and spin splitting", "method": {"name": "r²SCAN", "program": "dft", "known_error": "Its classing of a given order agreed with a second analysis for all 137 antiferromagnets in our tests, so it is as sure as the calculated order and structure."}, "notes": ["The remaining notes are on the crystal's structure and ground state.", "r²SCAN can give a metal moments that are too large, or that the real one lacks, and can choose the wrong order."], "values": {"is_altermagnet": false, "largest_spin_moment_within_a_sphere_μB": 3.48}, "structure": {"cell": {"a": 3.697, "b": 3.756, "c": 3.865}, "sites": [["Mn", "1a", 0, 0, 0], ["Cu", "1g", 0, 0.5, 0.5], ["Zn", "1d", 0.5, 0, 0.5], ["Ga", "1f", 0.5, 0.5, 0]], "relaxed_in": "r²SCAN", "starting_structure": "a calculated one from the Alexandria database"}, "ground_state": {"method": "r²SCAN", "program": "dft", "energy_above_hull_meV_per_atom": 32, "magnetic_order": "antiferromagnetic"}, "notes_on_the_results": {"notes": ["In the calculated order, spins are opposed in all of the Mn–Mn pairs at 3.70 Å and in all at 3.76 Å. The real crystal's pattern can be another.", "It isn't an altermagnet, since a translation takes one spin's atoms to the other's, which makes the two spins' bands the same at every k-point. None of the orders that were searched is one."]}}